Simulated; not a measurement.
{"formula": "NiV2(NH3)2O6", "space_group": "Pnma", "property": "band gap", "method": {"name": "HSE06, without phonons or spin–orbit coupling", "program": "dft", "known_error": "In our tests on 44 magnetic insulators of 3d metals, HSE06 missed the measured gap, mostly an edge of absorption, by 0.7 eV on average, and was usually too wide."}, "notes": ["Excitations within a partly filled d shell can absorb light far below this gap.", "The remaining notes are on the crystal's structure and ground state.", "r²SCAN+U can choose the wrong magnetic order, or give one to a crystal that really has none."], "caution": "The crystal's structure or ground state is in some doubt; see the notes after the results.", "structure": {"cell": {"a": 5.616, "b": 11.029, "c": 12.021}, "sites": [["Ni", "4c", 0.0091, 0.25, 0.0377], ["V", "8d", 0.1826, 0.5295, 0.1637], ["O", "8d", 0.0612, 0.0641, 0.7468], ["O", "8d", 0.1704, 0.6164, 0.053], ["O", "8d", 0.1796, 0.1157, 0.13], ["N", "4c", 0.2319, 0.25, 0.3506], ["N", "4c", 0.2814, 0.25, 0.9227], ["H", "4c", 0.0661, 0.25, 0.3844], ["H", "4c", 0.4521, 0.25, 0.9507], ["H", "8d", 0.2332, 0.6766, 0.3721], ["H", "8d", 0.237, 0.1778, 0.2981]], "relaxed_in": "r²SCAN+U (U = 2.4 eV on Ni and 1 eV on V)", "starting_structure": "a calculated one from the Materials Project"}, "values": {"band_gap_eV": 3.04, "gap_type": "direct", "valence_top_at": "Γ", "conduction_bottom_at": "Γ", "least_direct_gap_eV": 3.04, "sizes_of_the_largest_moments_within_atomic_spheres_μB": {"Ni": 1.71}}, "ground_state": {"method": "r²SCAN+U", "program": "dft", "energy_above_hull_meV_per_atom": 22, "band_gap_eV": 2.03, "magnetic_order": "ferromagnetic", "kind_of_order_is_decided_in_this_method": false}, "notes_on_the_results": {"notes": ["Both edges belong to the majority spin.", "The remaining notes are on the crystal's structure and ground state.", "The magnetic order is undecided, since the lowest states are too close to rank with confidence.", "The gap depends on the order: in r²SCAN+U and on the same k-points, another state, with opposed spins and no net moment, has a gap that is 0.05 eV wider."]}, "run_times": {"this_property": ["HSE06 single point with band energies (68 atoms, 12 k-points, bands at 5 k-points, spin-polarised): 88 s on 32 vCPUs (AMD EPYC)."]}}